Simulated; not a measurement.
{"formula": "Nb2Mo8Ga", "space_group": "C2/m", "property": "relaxed structure and formation energy", "method": {"name": "r²SCAN", "program": "dft", "known_error": "On alloys and other crystals with few anions or none in our tests, it missed measured formation enthalpies by 0.05 eV per atom and volumes by 1.5% on average. Its competing phases and elements may have used any of our builds. Put on one zero, their energies agreed within 0.13 meV per atom in nine of ten, but about one magnetic run in fifty ended in another state."}, "notes": ["A learned potential took the relaxation's first steps, and DFT finished it. No distortion of lower symmetry was looked for, except any that an order of spins or orbitals brings, so the crystal may be unstable against one.", "The hull is built from a list of measured and predicted phases of these elements, in the same method. Most of those were relaxed by a learned potential and then loosely by DFT, which in a few left the potential's cell as it was.", "In our tests the cohesive energies of 22 transition metals missed by 0.4 eV per atom on average, and a compound carries its elements' errors in proportion.", "The states at the Fermi level are averaged over about 0.1 eV.", "A label such as Mo1 counts that element's sites, in the structure's order.", "The formation energy is relative to bcc Nb, bcc Mo and α-Ga.", "Our list of phases has no other structure of this formula, so none was compared."], "structure": {"cell": {"a": 16.092, "b": 3.19, "c": 7.075, "beta": 105.15}, "sites": [["Nb", "4i", 0.2746, 0, 0.358], ["Mo", "4i", 0.0884, 0, 0.4434], ["Mo", "4i", 0.1761, 0, 0.9103], ["Mo", "4i", 0.3618, 0, 0.82], ["Mo", "4i", 0.4554, 0, 0.2786], ["Ga", "2a", 0, 0, 0]], "relaxed_in": "r²SCAN", "before_relaxation": {"source": "a calculated one from the Alexandria database", "space_group": "C2/m", "cell": {"a": 16.181, "b": 3.206, "c": 7.12, "beta": 105.09}, "sites": [["Nb", "4i", 0.2745, 0, 0.3583], ["Mo", "4i", 0.0886, 0, 0.4446], ["Mo", "4i", 0.1766, 0, 0.9105], ["Mo", "4i", 0.3619, 0, 0.8202], ["Mo", "4i", 0.4554, 0, 0.2785], ["Ga", "2a", 0, 0, 0]]}}, "values": {"formation_energy_eV_per_atom": -0.035, "energy_above_hull_meV_per_atom": 96, "cohesive_energy_eV_per_atom": 5.56, "band_gap_eV": 0.0, "states_at_fermi_level_per_eV_per_atom": 0.64, "unenhanced_sommerfeld_coefficient_mJ_per_K2_per_mol_of_atoms": 1.52, "density_g_per_cm3": 9.69, "volume_Å3_per_atom": 15.93, "magnetic_order": "none", "dimensions_of_bonding": 3, "is_polar": false, "nearest_neighbours_Å": {"Mo–Mo": 2.68, "Nb–Mo": 2.74, "Mo–Ga": 2.76}, "neighbours": {"Nb": "10 Mo at 2.74 to 3.21 Å and 4 Nb (2 at 2.84 and 2 at 3.19 Å)", "Mo1": "10 Mo (6 at 2.68 to 2.76 and 4 at 3.15 to 3.24 Å), 3 Nb (2 at 2.79 and 1 at 3.21 Å) and 1 Ga at 3.09 Å", "Mo2": "10 Mo at 2.68 to 3.24 Å, 3 Nb (2 at 2.75 and 1 at 3.15 Å) and 1 Ga at 3.06 Å", "Mo3": "9 Mo (4 at 2.68 to 2.73 and 5 at 3.19 to 3.21 Å), 3 Nb (2 at 2.74 and 1 at 3.20 Å) and 2 Ga at 2.76 Å", "Mo4": "11 Mo at 2.68 to 3.20 Å, 2 Ga at 2.77 Å and 1 Nb at 3.10 Å", "Ga": "12 Mo at 2.76 to 3.09 Å and 2 Ga at 3.19 Å"}, "lowest_mixture_of_other_formulas": [{"formula": "Mo3Ga", "space_group": "Pm-3n", "share_of_atoms": 0.364, "formation_energy_eV_per_atom": -0.187, "structure_is_from": "the Materials Project"}, {"formula": "NbMo3", "space_group": "Fm-3m", "share_of_atoms": 0.364, "formation_energy_eV_per_atom": -0.089, "structure_is_from": "OQMD"}, {"formula": "NbMo2", "space_group": "I4/mmm", "share_of_atoms": 0.273, "formation_energy_eV_per_atom": -0.114, "structure_is_from": "OQMD"}], "energy_above_that_mixture_meV_per_atom": 96}, "notes_on_the_results": {"notes": ["No lower state came from starting with parallel or opposed spins."]}, "run_times": {"relaxation_and_ground_state": ["The learned potential PET-MAD, first guess at the structure, which DFT may not use (11 atoms): 13 s on 4 vCPUs (AMD EPYC).", "r²SCAN single point, 2 runs (11 atoms): 7 s (192 k-points, light settings) and 11 s (60 k-points, spin-polarised) on 4 vCPUs (AMD EPYC).", "r²SCAN single point, 9 runs: from 5 s to 45 s (both of those: 11 atoms, 192 k-points, spin-polarised, light settings) on 16 vCPUs, summing to 2.9 min.", "r²SCAN relaxation (11 atoms, 240 k-points, 6 steps): 23 s on 16 vCPUs (Intel Xeon).", "r²SCAN single point with band energies (11 atoms, 288 k-points, bands at 424 k-points): 14 s on 16 vCPUs (AMD EPYC).", "Together these used 58 vCPU-minutes."]}}